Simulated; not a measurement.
{"formula": "La3CoGa3", "space_group": "C2/m", "property": "electric field gradients and quadrupole couplings", "method": {"name": "r²SCAN", "program": "dft", "known_error": "In our tests on 74 crystals, none a known magnet or with a U, 83 quadrupole couplings lay typically 10% from the measured ones, but small ones can be far off, and in four salts with nearly degenerate d orbitals Fe's Mössbauer splittings were mostly 1.6 to 3 times too large."}, "notes": ["The gradients are for atoms at rest. Vzz is the tensor's principal value of largest size. A coupling is the size of eQVzz/h, for the isotope's tabulated quadrupole moment Q (Stone, IAEA, INDC(NDS)-0833, 2021). A site's number counts its element's sites in the structure's order.", "At La1, La2, La3 and Co, a coarser mesh of k-points may change the gradient by up to a quarter, or by 0.04 × 10²¹ V/m² where it is small.", "The gradients are those of the magnetic state, whose order, uneven filling of the orbitals or slight distortion can give a site a gradient or an asymmetry that the structure's symmetry forbids. Where it makes a site's atoms differ, the largest is given. An NQR line leaves out the hyperfine field of that order, which would split it.", "The remaining notes are on the crystal's structure and ground state.", "r²SCAN puts the magnetic metals Cr, Fe and Co too low in energy beside many of their compounds, so one that has been made can seem unstable, most of all where that element is among its competing phases.", "A non-collinear magnetic order, of which none was calculated, may be lower.", "r²SCAN can give a metal moments that are too large, or that the real one lacks, and can choose the wrong order."], "caution": "Some of these results are doubtful; see the notes after them.", "values": {"sites": {"La1": {"Vzz_1e21_V_per_m2": 12.6, "asymmetry": 0.22, "isotope": "139La", "quadrupole_coupling_size_MHz": 62.7, "highest_NQR_line_MHz": 13.4}, "La2": {"Vzz_1e21_V_per_m2": -2.93, "asymmetry": 0.75, "isotope": "139La", "quadrupole_coupling_size_MHz": 14.6, "highest_NQR_line_MHz": 2.94}, "La3": {"Vzz_1e21_V_per_m2": 8.06, "asymmetry": 0.33, "isotope": "139La", "quadrupole_coupling_size_MHz": 40.1, "highest_NQR_line_MHz": 8.51}, "Co": {"Vzz_1e21_V_per_m2": 1.16, "asymmetry": 0.63, "isotope": "59Co", "quadrupole_coupling_size_MHz": 11.8, "highest_NQR_line_MHz": 2.42}, "Ga1": {"Vzz_1e21_V_per_m2": 5.95, "asymmetry": 0.02, "Vzz_axis": "at 87° to its shortest bond (to Co)", "isotope": "69Ga", "quadrupole_coupling_size_MHz": 24.6, "highest_NQR_line_MHz": 12.3}, "Ga2": {"Vzz_1e21_V_per_m2": -4.37, "asymmetry": 0.87, "Vzz_axis": "along b", "isotope": "69Ga", "quadrupole_coupling_size_MHz": 18.1, "highest_NQR_line_MHz": 10.1}, "Ga3": {"Vzz_1e21_V_per_m2": 2.43, "asymmetry": 0.32, "Vzz_axis": "at 86° to its shortest bond (to Co)", "isotope": "69Ga", "quadrupole_coupling_size_MHz": 10.0, "highest_NQR_line_MHz": 5.11}}}, "structure": {"cell": {"a": 10.92, "b": 4.59, "c": 14.945, "beta": 114.16}, "sites": [["La", "4i", 0.0278, 0, 0.3799], ["La", "4i", 0.0891, 0, 0.9177], ["La", "4i", 0.2727, 0, 0.2278], ["Co", "4i", 0.2532, 0, 0.5776], ["Ga", "4i", 0.3553, 0, 0.4582], ["Ga", "4i", 0.3835, 0, 0.9235], ["Ga", "4i", 0.4153, 0, 0.7516]], "relaxed_in": "r²SCAN", "starting_structure": "a guess, made by putting other elements into a known structure and scaling its cell"}, "ground_state": {"method": "r²SCAN", "program": "dft", "energy_above_hull_meV_per_atom": 71, "magnetic_order": "antiferromagnetic"}, "notes_on_the_results": {"notes": ["By Löwdin's projections, Ga1's p orbital along the axis of Vzz holds 0.72 electrons, and the two across it 0.84 each on average; Ga2's p orbital along the axis of Vzz holds 0.85 electrons, and the two across it 0.75 each on average; Ga3's p orbital along the axis of Vzz holds 0.78 electrons, and the two across it 0.80 each on average. These counts move charge from anions to cations, so they compare only between sites with like neighbours, and to about 0.03 electron. In our tests an imbalance of under 0.2 electron followed the gradient poorly.", "Where the asymmetry is near 1, Vzz's sign and axis say little.", "The remaining notes are on the crystal's structure and ground state.", "The crystal's relaxation moved far from the starting structure."]}, "run_times": {"this_property": ["r²SCAN single point with electric field gradients, 2 runs (28 atoms, spin-polarised): 90 s (80 k-points) and 2.8 min (150 k-points) on 16 vCPUs (AMD EPYC).", "r²SCAN single point (28 atoms, 150 k-points, spin-polarised): 3.4 min on 16 vCPUs (AMD EPYC).", "Together these used 2.1 vCPU-hours."]}}